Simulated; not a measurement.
{"formula": "W2MoAl8", "space_group": "C2/m", "property": "Bader charges", "method": {"name": "r²SCAN, with Bader's analysis of the density", "program": "our DFT code", "known_error": "In our tests on over 100 crystals, our DFT code's and VASP's mean charges of an element differed by 0.01 e in the median, and by about 0.3 e at most, in perchlorates, where our DFT code's match a calculation with all the electrons."}, "notes": ["Sites are numbered by element in the order of the structure's list, and are given only where an element's atoms differ by 0.05 e or more.", "A Bader charge is not an oxidation state: in a salt it's usually smaller, and in an alloy it also counts how the atoms share the space.", "Our own script averages the atoms' charges, and gives any maximum of the density on a bond between two like atoms of a non-metal or metalloid to those atoms.", "Electrons between the atoms, as in an electride, count as an atom's unless the density has a maximum there.", "The values leave out spin–orbit coupling."], "caution": "The crystal's structure or ground state is in some doubt; see the notes after the results.", "values": {"mean_charges_e": {"W": -3.64, "Mo": -2.35, "Al": 1.2}, "charges_of_unlike_sites_e": {"Al1": 1.36, "Al2": 0.96, "Al3": 1.2, "Al4": 1.29}, "mean_basin_volumes_Å3": {"W": 32.5, "Mo": 26.5, "Al": 9.1}}, "structure": {"cell": {"a": 9.129, "b": 3.651, "c": 10.021, "beta": 100.89}, "sites": [["W", "4i", 0.0942, 0, 0.6579], ["Mo", "2a", 0, 0, 0], ["Al", "4i", 0.1864, 0, 0.2774], ["Al", "4i", 0.2718, 0, 0.9095], ["Al", "4i", 0.3672, 0, 0.5427], ["Al", "4i", 0.4604, 0, 0.1789]], "relaxed_in": "r²SCAN", "starting_structure": "a calculated one from the Open Quantum Materials Database"}, "ground_state": {"method": "r²SCAN", "program": "our DFT code", "energy_above_hull_meV_per_atom": 0, "magnetic_order": "none"}, "notes_on_the_results": {"notes": ["The remaining notes are on the crystal's structure and ground state.", "The ground state's bands, in r²SCAN, touch or overlap only slightly, and that functional can close a real gap."]}, "run_times": {"this_property": ["Our DFT code, r²SCAN single point with Bader charges (11 atoms, 540 k-points): 25 s on 16 vCPUs (AMD EPYC)."]}}